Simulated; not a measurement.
{"formula": "Mg2AgAu5", "space_group": "I4/mmm", "property": "Mössbauer parameters", "of": {"nucleus": "197Au"}, "method": {"name": "r²SCAN", "program": "dft", "known_error": "Those of linear gold(I) were 11 to 38% too small, and those of square-planar gold(III) up to 1.9 mm/s off, most of all where the measured one is near zero."}, "notes": ["Spin–orbit coupling is left out, which can move the gradients at and beside Au. In our tests it moved some heavy elements' by next to nothing, and Bi's in Bi₂Se₃ by over half."], "caution": "Some of these results are doubtful; see the notes after them.", "structure": {"cell": {"a": 5.865, "c": 8.038}, "sites": [["Mg", "4c", 0, 0.5, 0], ["Ag", "2a", 0, 0, 0], ["Au", "2b", 0, 0, 0.5], ["Au", "8f", 0.25, 0.25, 0.25]], "relaxed_in": "r²SCAN", "starting_structure": "a calculated one from the Alexandria database"}, "values": {"sites": {"Au1": {"isomer_shift_mm_per_s": null, "quadrupole_splitting_mm_per_s": -0.82, "Vzz_1e21_V_per_m2": -7.68, "asymmetry": 0, "Vzz_axis": "along c"}, "Au2": {"isomer_shift_mm_per_s": null, "quadrupole_splitting_mm_per_s": -1.04, "Vzz_1e21_V_per_m2": -9.56, "asymmetry": 0.39, "Vzz_axis": "at 30° to its shortest bond (to Au)"}}}, "ground_state": {"method": "r²SCAN", "program": "dft", "energy_above_hull_meV_per_atom": 21, "magnetic_order": "none"}, "notes_on_the_results": {"notes": ["The parameters are for atoms at rest. Velocities are for the γ ray of 77.3 keV. The splitting has the sign of eQVzz, for the ground level's tabulated quadrupole moment Q of +547 mb (Stone, IAEA, INDC(NDS)-0833, 2021). A site's number counts its element's sites in the structure's order.", "At Au1 the isomer shift comes out as +0.69 mm/s.", "At Au2 the isomer shift comes out as +1.63 mm/s.", "At Au2, a coarser mesh of k-points changes the quadrupole splitting by 0.08 mm/s.", "By Löwdin's projections in the DFT code, Au1's d orbitals hold 9.78 electrons, and dxy + dx²−y² − (dxz + dyz)/2 − dz² is +0.02, with z along the axis of Vzz; Au2's d orbitals hold 9.80 electrons, and dxy + dx²−y² − (dxz + dyz)/2 − dz² is +0.02, with z along the axis of Vzz. These counts move charge from anions to cations, so they compare only between sites with like neighbours, and to about 0.03 electron. A positive imbalance makes Vzz more positive, but uneven p orbitals, which aren't counted, often outweigh it.", "The isomer shift is against a source in Pt, from the density at the nucleus by a straight line that is fitted to the measured shifts of 12 sites. It misses those by nearly a fifth of their range, so the shift isn't given as a value.", "The remaining notes are on the crystal's structure and ground state.", "The crystal's relaxation began in space group Fmmm with 8 atoms in the primitive cell, and ended within 0.03 Å of the higher symmetry of space group I4/mmm."]}, "run_times": {"this_property": ["r²SCAN single point with electric field gradients (8 atoms, 14×14×14 k-mesh): 51 s on 4 vCPUs (Intel Xeon).", "r²SCAN single point with electric field gradients on a coarser k-mesh as a check (8 atoms, 11×11×11 k-mesh): 25 s on 4 vCPUs (Intel Xeon).", "r²SCAN single point (8 atoms, 9×9×9 k-mesh): 20 s on 4 vCPUs (AMD EPYC).", "Together these used 6.4 vCPU-minutes."]}}